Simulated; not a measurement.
{"formula": "Mg7SiN6", "space_group": "Ibam", "property": "Seebeck coefficient against doping and temperature", "of": {"carriers": "holes"}, "method": {"name": "Boltzmann equation at a constant relaxation time, on r²SCAN's bands with spin–orbit coupling", "program": "The DFT code and BoltzTraP2 26.3.1", "known_error": "In our only tests with gaps over 1 eV in r²SCAN, on three oxides and TiCoSb, whose gaps reach 2.2 eV, it fell short of all 14 measured coefficients, typically by a third."}, "notes": ["BoltzTraP2 interpolated the bands from 113 k-points that symmetry leaves distinct, and misses further points near the edges by about 3 meV.", "Each mass is that of one parabolic band with as many holes and the same conductivity or Seebeck coefficient.", "The values without an axis are for grains of all orientations side by side.", "While one sign of carrier conducts, the coefficient depends on how the relaxation time changes with energy, and not on its length. The second set of values has scattering in proportion to the density of states, which in doped crystals missed measurements by more, nearly always falling short, and sometimes had the wrong sign.", "Doping only moves the Fermi level in the static crystal's bands, which is crude at 10²¹ per cm³. Phonon drag and polarons are left out, and whether the crystal can be so doped or so heated isn't calculated.", "The remaining notes are on the crystal's structure and ground state.", "The gap in r²SCAN is typically 20 to 30% too narrow, by our tests."], "caution": "Some of these results are doubtful; see the notes after them.", "structure": {"cell": {"a": 5.448, "b": 10.198, "c": 11.398}, "sites": [["Mg", "4a", 0, 0, 0.25], ["Mg", "8j", 0.2174, 0.0427, 0], ["Mg", "16k", 0.1057, 0.2712, 0.1202], ["Si", "4b", 0.5, 0, 0.25], ["N", "8j", 0.1291, 0.8449, 0], ["N", "16k", 0.1938, 0.3945, 0.3279]], "relaxed_in": "r²SCAN", "starting_structure": "a calculated one from the Alexandria database"}, "values": {"net_doping_per_cm3": [1e+18, 1e+19, 1e+20, 1e+21], "seebeck_coefficient_microvolt_per_K": {"300 K": [526, 330, 153, 71], "600 K": [662, 464, 275, 131], "900 K": [756, 558, 363, 189]}, "seebeck_coefficient_with_scattering_by_density_of_states_microvolt_per_K": {"300 K": [465, 270, 95, -44], "600 K": [574, 377, 185, 18], "900 K": [656, 457, 261, 77]}, "seebeck_coefficient_by_axis_microvolt_per_K": {"a": {"300 K": [531, 335, 160, 95], "600 K": [682, 485, 297, 154], "900 K": [775, 577, 382, 204]}, "b": {"300 K": [530, 334, 158, 76], "600 K": [665, 468, 278, 129], "900 K": [754, 556, 361, 184]}, "c": {"300 K": [521, 325, 146, 51], "600 K": [648, 451, 261, 119], "900 K": [747, 549, 354, 185]}}, "conductivity_over_relaxation_time_1e18_per_ohm_m_s": {"300 K": [0.021, 0.21, 2.0, 11], "600 K": [0.013, 0.12, 1.2, 7.4], "900 K": [0.0069, 0.068, 0.66, 5.2]}, "conductivity_over_relaxation_time_by_axis_1e18_per_ohm_m_s": {"a": {"300 K": [0.012, 0.12, 1.1, 7.3], "600 K": [0.0076, 0.076, 0.72, 5.2], "900 K": [0.0046, 0.046, 0.45, 3.7]}, "b": {"300 K": [0.023, 0.23, 2.2, 13], "600 K": [0.014, 0.14, 1.3, 8.6], "900 K": [0.0077, 0.077, 0.74, 5.8]}, "c": {"300 K": [0.03, 0.29, 2.7, 12], "600 K": [0.016, 0.16, 1.5, 8.5], "900 K": [0.0083, 0.082, 0.79, 6.0]}}, "fermi_level_below_the_valence_band_top_eV": {"300 K": [-0.09, -0.03, 0.04, 0.17], "600 K": [-0.27, -0.15, -0.03, 0.12], "900 K": [-0.5, -0.32, -0.14, 0.05]}, "conductivity_mass_in_electron_masses": {"300 K": [1.3, 1.3, 1.4, 2.6], "600 K": [2.2, 2.3, 2.4, 3.8], "900 K": [4.1, 4.1, 4.3, 5.4]}, "seebeck_mass_in_electron_masses": {"300 K": [1.3, 1.3, 1.4, 2.4], "600 K": [1.8, 1.8, 1.9, 2.5], "900 K": [2.5, 2.6, 2.6, 2.9]}, "highest_power_factor_over_relaxation_time_1e10_W_per_m_K2_s": {"300 K": 5.5, "600 K": 13, "900 K": 19}, "doping_at_that_power_factor_per_cm3": {"300 K": 1e+21, "600 K": 7e+20, "900 K": 1e+21}, "seebeck_coefficient_at_that_power_factor_microvolt_per_K": {"300 K": 71, "600 K": 146, "900 K": 189}, "with_a_coefficient_of_at_least_100_microvolt_per_K": {"highest_power_factor_over_relaxation_time_1e10_W_per_m_K2_s": {"300 K": 4.7}, "doping_at_that_power_factor_per_cm3": {"300 K": 3e+20}, "seebeck_coefficient_at_that_power_factor_microvolt_per_K": {"300 K": 100}}, "gap_of_these_bands_eV": 2.23}, "ground_state": {"method": "r²SCAN", "program": "dft", "energy_above_hull_meV_per_atom": 83, "magnetic_order": "none"}, "notes_on_the_results": {"notes": ["The bands have a gap of 2.23 eV, against a gap of 2.23 eV without spin–orbit coupling.", "Within 0.3 eV of their top, the valence bands have maxima at the zone-boundary point k = (0, 0, 1) (one valley), at Γ (one valley, 0.17 eV lower), at the zone-boundary point k = (0.5, 0.5, 0) (2 valleys, 0.17 eV lower), at a point near k = (0.29, 0, 0.99) (2 valleys, 0.23 eV lower) and further off at other points. Here k is in the reciprocal axes of the conventional cell. Valleys with a barrier of under 15 meV between them count as one.", "The highest power factor is sought among the dopings of 10¹⁷ to 10²¹ per cm³ that give the coefficient the carriers' own sign, and leave the Fermi level within 0.5 eV of the gap. At 300 and 900 K it is still rising at one of those limits. At 300 K its coefficient is under 100 μV/K in size, so the carriers' own conduction of heat would leave a poor thermoelectric."]}, "run_times": {"this_property": ["r²SCAN+SOC single point with band energies, 3 runs (28 atoms, 45 k-points): from 16 s (bands at 27 k-points) to 63 s (bands at 91 k-points) on 16 vCPUs (AMD EPYC), summing to 1.7 min.", "BoltzTraP2, band interpolation and Boltzmann transport (28 atoms, 13 bands, 113 irreducible k-points): 3 s on 4 vCPUs (AMD EPYC).", "BoltzTraP2, band interpolation and search for valleys (28 atoms, 13 bands, 113 irreducible k-points): 2 s on 4 vCPUs (AMD EPYC).", "Together these used 27 vCPU-minutes."]}}